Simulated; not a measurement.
{"formula": "Bi2Cu2O2TeS", "space_group": "P4mm", "property": "spin–orbit splittings at the band edges", "method": {"name": "r²SCAN with spin–orbit coupling", "program": "dft", "known_error": "In our tests on 11 semiconductors with no atom heavier than tellurium, r²SCAN's split-off energies were typically 5% under the measured ones (in Carrier and Wei, arXiv:cond-mat/0403409), while its gaps are usually too narrow, and its spin splittings have had only one test against measurement (Sakano et al., arXiv:1205.3005)."}, "notes": ["The bands, and so the gap, were made self-consistent with spin–orbit coupling, with no atom moved.", "The remaining notes are on the crystal's structure and ground state.", "r²SCAN binds monovalent Cu in oxides too weakly against divalent Cu and the metal, by about 0.1 eV for each Cu atom in our test against measurement. So it makes Cu₂O unstable against CuO and Cu, though the real one is stable.", "The ground state's two gaps alone don't show whether spin–orbit coupling has inverted the bands.", "r²SCAN puts Cu's and Ag's filled d levels too high, so such a compound's gap is typically 0.6 to 1.1 eV too narrow, and can close.", "With spin–orbit coupling a gap in r²SCAN is usually too narrow, unless the bands are inverted, so it needn't be nearer the real one than the gap without."], "caution": "Some of these results are doubtful; see the notes after them.", "values": {"r²SCAN_gap_without_the_coupling_eV": 0.28, "r²SCAN_gap_with_the_coupling_eV": 0.05, "valence_top_at": "X", "conduction_bottom_at": "Z", "valence_spin_splitting_meV": 0, "valence_spin_splitting_coefficient_α_eV_Å": 0.12, "conduction_spin_splitting_meV": 0, "conduction_spin_splitting_coefficient_α_eV_Å": 0.09}, "structure": {"cell": {"a": 3.95, "c": 9.153}, "sites": [["Bi", "1a", 0, 0, 0], ["Bi", "1b", 0.5, 0.5, 0.2714], ["Cu", "2c", 0.5, 0, 0.6741], ["O", "2c", 0.5, 0, 0.1291], ["Te", "1a", 0, 0, 0.4708], ["S", "1b", 0.5, 0.5, 0.8112]], "relaxed_in": "r²SCAN", "starting_structure": "a calculated one from the Open Quantum Materials Database"}, "ground_state": {"method": "r²SCAN", "program": "dft", "energy_above_hull_meV_per_atom": 20, "magnetic_order": "none"}, "notes_on_the_results": {"notes": ["In so narrow a gap the coupling may have inverted the bands, which this calculation doesn't check.", "r²SCAN's gap with the coupling, 0.05 eV, is well under HSE06's with spin–orbit coupling, 0.28, which can make the spin splittings many times too large.", "Without the coupling, neither edge is a threefold level that lies clear of the other bands, so no split-off energy is given.", "Spins at the valence edge: the band's two branches lie within 1 meV of each other. Near X they part by 2αk, with a linear coefficient α of 0.12 eV Å along [0 1 0] and next to nothing across it. The spins keep mostly to one axis, along [1 0 0]. Their component along it makes up 99% of their squared length, with each direction of k weighted by its splitting squared. The points that are equivalent to it, or nearly, have other axes, and over them all the share is 50%. Rashba's pattern makes up 58% of the spins' squared length, with the same weights.", "Spins at the conduction edge: the band's two branches lie within 1 meV of each other. Near Z they part by 2αk, with a linear coefficient α of 0.09 eV Å across [0 0 1] and next to nothing along it. The spins circle round the point at right angles to k, in Rashba's pattern. Their component along any one axis makes up at most 50% of their squared length, with each direction of k weighted by its splitting squared. Rashba's pattern makes up 100% of the spins' squared length, with the same weights."]}, "run_times": {"this_property": ["r²SCAN+SOC single point with band energies (8 atoms, 100 k-points, with a search for the band edges over many further k-points): 26 s on 16 vCPUs (AMD EPYC)."]}}